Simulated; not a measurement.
{"formula": "SrSnOTe", "space_group": "Pbcm", "property": "orbital make-up of the electronic states", "method": {"name": "r²SCAN+rVV10, with Löwdin's projections of the states", "program": "our DFT code", "known_error": "In our tests on 61 crystals, our DFT code and VASP agreed within 0.05 eV on a centre and 1 point on a share nine times in ten, but another choice of orbitals often changes a share by 10 to 60% of itself, and typically moves a centre by 0.1 eV, or by 0.3 for an early metal's d and 0.7 for a metal's p."}, "notes": ["Our DFT code projects the states on free atoms' orbitals, made orthogonal by Löwdin's method, and our own script averages over energy, so counts and shares are approximate.", "A shell's centre is the mean energy of the middle 80% of its filled states, over all its element's atoms, and its marks are the means around their 10% and 90% points. Its count includes its share of the bonds, so a formally empty shell has one too.", "What a shell has below the lowest energy that is counted, as in the 2s bands of N, O and F, is left out, so its count can be short.", "Energies are from the valence-band top, and states are counted down to −12 eV, or −17 for Sn 5s and Te 5s. A shell may have gaps between its marks, so its centre is a mean and needn't be a level. Weight in a distant band can pull a mark far out, and the centre too.", "The shares of the highest filled and the lowest empty state are means over any states that are degenerate with them. Those within 0.3 eV can differ, since a flatter band nearby can outweigh that state.", "The rest of the states lies in shells that aren't named, such as most elements' outer s, or in no orbital, as between the atoms. Most metals' empty p shells aren't projected on, so their neighbours' counts and shares take in part of that weight.", "The empty d shell of Sr is projected on for the shares, and not for the counts.", "The d shell of Sr is wide enough to take in part of the neighbours' states, so its weight in the filled states can be too high.", "These states are calculated without spin–orbit coupling, which would split Sn 5p and Te 5p.", "The remaining notes are on the crystal's structure and ground state.", "The gap in r²SCAN+rVV10 is typically 20 to 30% too narrow, by our tests.", "With spin–orbit coupling a gap in r²SCAN+rVV10 is usually too narrow, so it needn't be nearer the real one than the gap without."], "structure": {"cell": {"a": 8.793, "b": 8.206, "c": 6.114}, "sites": [["Sr", "4d", 0.1911, 0.0472, 0.25], ["Sn", "4d", 0.4364, 0.387, 0.25], ["O", "4c", 0.3328, 0.25, 0], ["Te", "4d", 0.1807, 0.6041, 0.25]], "relaxed_in": "r²SCAN+rVV10", "starting_structure": "a calculated one from the Open Quantum Materials Database"}, "values": {"filled_shells": {"Sn 5s": {"electrons_per_atom": 1.5, "centre_eV": -5.38, "lower_mark_eV": -8.6, "upper_mark_eV": -0.9}, "Sn 5p": {"electrons_per_atom": 1.7, "centre_eV": -3.06, "lower_mark_eV": -7.0, "upper_mark_eV": -0.6}, "O 2p": {"electrons_per_atom": 5.1, "centre_eV": -3.73, "lower_mark_eV": -6.4, "upper_mark_eV": -2.0}, "Te 5s": {"electrons_per_atom": 1.8, "centre_eV": -10.01, "lower_mark_eV": -10.4, "upper_mark_eV": -7.6}, "Te 5p": {"electrons_per_atom": 5.0, "centre_eV": -1.27, "lower_mark_eV": -3.1, "upper_mark_eV": -0.2}}, "shares_within_0.3_eV_of_the_valence_band_top_percent": {"Te 5p": 73, "Sr 4d": 10, "O 2p": 6, "Sn 5p": 6, "Sn 5s": 3, "Te 5s": 1, "the rest": 2}, "shares_within_0.3_eV_of_the_conduction_band_bottom_percent": {"Sn 5p": 45, "Sr 4d": 28, "O 2p": 11, "Te 5p": 4, "Sn 5s": 1, "the rest": 12}, "shares_of_the_highest_filled_state_percent": {"Te 5p": 84, "Sr 4d": 12, "O 2p": 2, "the rest": 2}, "shares_of_the_lowest_empty_state_percent": {"Sn 5p": 43, "Sr 4d": 31, "O 2p": 11, "Te 5p": 2, "the rest": 12}}, "ground_state": {"method": "r²SCAN+rVV10", "program": "our DFT code", "energy_above_hull_meV_per_atom": 131, "magnetic_order": "none"}, "run_times": {"this_property": ["Our DFT code, r²SCAN+rVV10 single point with density of states, 2 runs (16 atoms, 36 k-points, 441-point k-mesh for the density of states): 21 to 27 s each on 16 vCPUs (AMD EPYC).", "Of these, the runs added for the analysis of the shells (methods run: r²SCAN+rVV10) used 7.2 vCPU-minutes.", "Of these, the runs added for the analysis of the band edges (methods run: r²SCAN+rVV10) used 5.6 vCPU-minutes.", "A calculation may also rest on runs that weren't added for it."]}}